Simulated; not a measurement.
{"property": "capture of carriers at a defect's level", "host": "monoclinic HfO₂", "formula": "HfO2", "space_group": "P2_1/c", "defect": "Ca on a site of Hf next to Y on a site of Hf", "symbol": "Ca_Hf–Y_Hf", "level": "(-2/-3)", "method": "Every value is calculated by DFT, and not measured, in our plane-wave PAW DFT code. Each is under its method's name: the screened hybrid HSE06; DD-r²SCAN, which is r²SCAN with a share of 1/ε∞ = 0.22 of unscreened exact exchange; the middle-range hybrid HISS; or plain r²SCAN, whose gap is too narrow. The cell has 144 sites, on r²SCAN's lattice, with one mean-value k-point and smooth cutoffs centred on 510 eV (HSE06 and HISS) and 540 eV (DD-r²SCAN and r²SCAN). Each charge's start came from a search of many sites, shapes and spins in r²SCAN and HSE06, on an earlier build. HSE06 relaxed those starts. To find two states that a downhill path joins, one charge's structure is then given the other charge and relaxed. Each method relaxed both states at those spins, and followed each along the line through the minima, with closed shells kept unpolarised. Lower electronic states were searched for at both minima's structures, and not at the other points. The points take a looser SCF tolerance than the default, which moved a test's energy by under 0.2 meV. Where the carrier leaves its orbital on the defect, the difference of the two curves is extended as a straight line. Levels have Kumagai and Oba's correction (Phys. Rev. B 89, 195205), and count from that method's own band edges. The ions beyond the cell are added, as a second vibration that a point charge displaces, to the relaxation energies, Huang–Rhys factors, light, barriers and cross-sections. Cross-sections follow Alkauskas, Yan and Van de Walle (Phys. Rev. B 90, 075202), on each method's anharmonic curves. All take HSE06's electron–phonon coupling with the bands within 26 meV of the edge, uncorrected for the cell's charge, and a point charge's Sommerfeld factor at HSE06's harmonic mean mass. That analysis is by our own code. There is no spin–orbit coupling, dispersion term, vibrational entropy or narrowing of the gap by vibrations.", "lab_check": {"result": "This kind missed most of the marks that were set before it was compared with measurements. Only its levels passed. The figures are HSE06's, mostly for Si, Ge and GaN, and no gate oxide or silicon nitride was checked.", "levels": "Passed in HSE06 and DD-r²SCAN, and missed in the other two. 55 of 57 were found, and missed by 0.13 eV on average (10% of the gap), and by up to 0.67. DD-r²SCAN's missed by 0.13, HISS's by 0.18 and r²SCAN's by 0.28. Differences within a host missed by 0.14 eV, which is 90% of their mean size, though those over 0.2 eV had the right sign in 93% of pairs. The only three in oxides (Ga₂O₃ and ZnO) were all about 0.4 eV too shallow (34 to 71% of their depth). HSE06's gaps of GaN and AlN are 8% too narrow, and the other hybrids' 5 to 16% too wide. Oxides' gaps may be further off.", "relaxation_energies": "Missed. 20 were too large by 0.17 eV on average (53% of the measured mean), as an offset and not a factor, and the other hybrids' were larger still. In GaN about 0.07 eV of that comes from how the measured ones are defined. Changes within a host were good to 28%, and those over 0.1 eV had the right sign in 96% of pairs. Ten phonon energies were 37% too low, largely as they leave out the ions beyond the cell.", "light": "Missed. All 16 energies were too low, by 0.45 eV on average (17%; DD-r²SCAN's missed by 12% and HISS's by 11%) and by up to 1.3 in ZnO, though changes over 0.2 eV within a host all had the right sign. Ten widths in GaN were within 11% on average, but their order was unreliable.", "cross_sections": "Missed badly. 30 of 44 got a value. The 16 that release under three times their relaxation energy were off by a median factor of 10, and by up to 10⁵. The other 14 were off by a median factor of about 6,000, and by up to 10¹⁰ or more, nearly all too low, as were all 7 at attractive centres.", "barriers": "Missed. The cross-sections' own had a value for only 11, which missed by 0.02 eV on average, or as much as their size. Of the 16 classical barriers on the curves, 8 were under 0.1 eV, and the rest were 0.12 to 2.3 eV. So a high barrier or a small cross-section here doesn't show that the real capture is slow."}, "known_error": "A random sample, of 69 levels of 25 defects, was repeated in HSE06 in a cell about twice as large, at one k-point. In gaps over 2 eV the levels moved by 0.3% of the gap on average, the relaxation energies by 1.5% of their mean and the barriers by 5% of theirs. In narrower gaps those were 1.3%, 7% and 27%, the last mostly in a few cases. Cross-sections typically moved under twofold, but at worst by over 10⁵ (in Ge). By the later, fuller set of those repeats, about one in nine distances between the minima, and one in seven Huang–Rhys factors, moved by 10% or more. Searching 26 crossings in all coordinates changed their barriers by about 20% of their mean, and lowered 5 by over 0.1 eV. In a small cell, VASP's HSE06 repeated 172 sums of the two relaxation energies to 0.3% of their mean in the wider gaps, and to 0.5% in the narrower. In one more it ended in another electronic state, and was 55% higher. A barrier that rests on an extended curve is rough. Searching 61 defects again, with three times the random moves, found a lower state at 7 of their 183 stable charges (4%).", "definitions": "Q is the mass-weighted distance along the straight line from the higher charge's minimum (x = 0) to the lower's (x = 1). A charge's relaxation energy is its energy at the other's structure above its own minimum. Its phonon energy is from the cell's curvature along Q about that minimum, and its Huang–Rhys factor counts the phonons in its relaxation. A barrier on the curves is the least classical energy at which the two states meet, with the carrier at its band's edge. Tunnelling or a crossing off the line can make a real activation energy far lower, and a repulsive centre's field adds to it. Marcus's is (released − λ)²/4λ, for the mean relaxation energy λ, where the two are within twofold. A capture is inverted if it releases more than the final charge's relaxation energy. Light's energies are vertical ones, between the level and that band's edge. They're given where they lie in the gap and both charges keep the carrier on the defect, and don't show that it glows. A width is at half height, for a Gaussian. It takes one vibration along the line for all those in the cell, and so is narrower than they would give wherever soft and stiff ones both take part. A cross-section is for direct capture by many phonons alone, into one final structure, and is the coefficient over √(3kT/m), with the density-of-states mass. It leaves out capture through excited or hydrogen-like states, other vibrations, Auger capture and light, so a real one can be far larger. The carrier is taken to be in its band, though many oxides trap holes by themselves. A host's atom between the sites, with an empty site beside it, has sometimes just swung aside by about 1 Å, with its bonds whole. A small v is a vacancy.", "notes_with_values_in_HSE06_unless_they_name_another_method": ["In this host HSE06 traps a hole with no defect, about 0.11 eV from its band's edge. So a defect binds one only by as much as its level is deeper than that.", "Some of these results are doubtful; see the notes after them."], "band_gap_eV": {"HSE06": 5.72, "DD-r²SCAN": 6.58, "HISS": 6.58, "r²SCAN": 4.59}, "level_above_valence_band_eV": {"HSE06": 1.07, "DD-r²SCAN": 1.56, "HISS": 1.63, "r²SCAN": 0.43}, "distance_between_the_minima_u½Å": {"HSE06": 3.08, "DD-r²SCAN": 3.18, "HISS": 3.23, "r²SCAN": 0.86}, "longest_move_of_an_atom_Å": {"HSE06": 0.17, "DD-r²SCAN": 0.17, "HISS": 0.17, "r²SCAN": 0.03}, "part_of_each_relaxation_energy_from_ions_beyond_the_cell_eV": 0.28, "states": [{"charge": -2, "net_spin_μB": 1, "structure_in_HSE06": "One Ca lies on a 7-fold site of Hf, with 7 O at 2.20 to 2.42 Å. One Y lies on a 7-fold site of Hf, with 7 O at 2.16 to 2.35 Å. Those two atoms are 3.94 Å apart.", "relaxation_is_a_rough_one_from_an_extended_curve_in": "HSE06, DD-r²SCAN and r²SCAN", "relaxation_energy_eV": {"HSE06": 0.95, "DD-r²SCAN": 1.2, "HISS": 1.35, "r²SCAN": 0.33}, "phonon_energy_meV": {"HSE06": 28, "DD-r²SCAN": 29, "HISS": 30, "r²SCAN": 24}, "Huang_Rhys_factor": {"HSE06": 28.0, "DD-r²SCAN": 35.0, "HISS": 39.0, "r²SCAN": 5.6}}, {"charge": -3, "net_spin_μB": 0, "structure_in_HSE06": "One Ca lies on a 7-fold site of Hf, with 7 O at 2.20 to 2.42 Å. Those two atoms are 3.96 Å apart.", "relaxation_energy_eV": {"HSE06": 1.31, "DD-r²SCAN": 1.39, "HISS": 1.47, "r²SCAN": 0.37}, "phonon_energy_meV": {"HSE06": 31, "DD-r²SCAN": 32, "HISS": 32, "r²SCAN": 32}, "Huang_Rhys_factor": {"HSE06": 36.0, "DD-r²SCAN": 38.0, "HISS": 40.0, "r²SCAN": 6.2}}], "electron_capture": {"reaction": "Ca_Hf–Y_Hf(-2) + e⁻ → Ca_Hf–Y_Hf(-3)", "centre": "repulsive", "energy_released_eV": {"HSE06": 4.65, "DD-r²SCAN": 5.02, "HISS": 4.95, "r²SCAN": 4.16}, "barrier_rests_on_an_extended_curve_in": "r²SCAN", "barrier_on_the_curves_eV": {"DD-r²SCAN": "over 2.5", "r²SCAN": "over 2.5"}, "Marcus's_barrier_eV": {"HSE06": "over 2.5", "DD-r²SCAN": "over 2.5", "HISS": 2.21, "r²SCAN": "over 2.5"}, "emitted_light_eV": {"HSE06": 3.34, "DD-r²SCAN": 3.62, "HISS": 3.47, "r²SCAN": 3.78}, "its_width_at_0_K_eV": {"HSE06": 0.55, "DD-r²SCAN": 0.56, "HISS": 0.57, "r²SCAN": 0.39}, "absorbed_light_that_frees_the_carrier_eV": {"HISS": 6.3}, "doubts_on_the_cross_section": "In HSE06 the capture releases over three times its relaxation energy, where one vibration gives far too little, and other routes usually take over. The coupling along the line is very weak, as it is where symmetry forbids it, so other vibrations, or a band just past the edge, may carry the capture.", "direct_multiphonon_cross_section_at_300_K_cm²": {"HSE06": "under 1e-24", "DD-r²SCAN": "under 1e-24", "HISS": "under 1e-24", "r²SCAN": "under 1e-24"}, "in_HSE06": {"coupling_eV_per_u½Å": 0.0001, "coupling_taken_at": "Ca_Hf–Y_Hf(-2)", "Sommerfeld_factor_at_300_K": 0.00016}}, "hole_capture": {"reaction": "Ca_Hf–Y_Hf(-3) + h⁺ → Ca_Hf–Y_Hf(-2)", "centre": "attractive", "energy_released_eV": {"HSE06": 1.07, "DD-r²SCAN": 1.56, "HISS": 1.63, "r²SCAN": 0.43}, "barrier_rests_on_an_extended_curve_in": "HSE06, DD-r²SCAN, HISS and r²SCAN", "barrier_on_the_curves_eV": {"HSE06": 0.0, "DD-r²SCAN": 0.03, "HISS": 0.01, "r²SCAN": 0.01}, "Marcus's_barrier_eV": {"HSE06": 0.0, "DD-r²SCAN": 0.01, "HISS": 0.01, "r²SCAN": 0.0}, "emitted_light_eV": {"HISS": 0.28}, "absorbed_light_that_frees_the_carrier_eV": {"HSE06": 2.38, "DD-r²SCAN": 2.96, "HISS": 3.1, "r²SCAN": 0.8}, "doubts_on_the_cross_section": "A value over 1.4e-14 cm² passes what s-wave scattering allows at 300 K, so it only shows that the capture is very fast.", "direct_multiphonon_cross_section_at_300_K_cm²": {"HSE06": 5.6e-12, "DD-r²SCAN": 2.5e-12, "HISS": 4.1e-12, "r²SCAN": 6.3e-13}, "its_range_among_the_hybrids_in_decades": 0.4, "in_HSE06": {"coupling_eV_per_u½Å": 0.057, "coupling_taken_at": "Ca_Hf–Y_Hf(-2)", "Sommerfeld_factor_at_300_K": 45.0, "coefficient_at_300_K_cm³_per_s": 3.7e-05, "cross_section_cm²": {"150 K": 1.2e-11, "450 K": 3.5e-12}, "its_activation_energy_near_300_K_eV": -0.03}}, "agreement_between_methods": {"the_level_lies": {"in the gap's lower half": "HSE06, DD-r²SCAN, HISS and r²SCAN"}, "the_lower_barrier_on_the_curves_is": {"the hole's": "HSE06, DD-r²SCAN, HISS and r²SCAN"}, "the_electron's_capture_is": {"inverted": "HSE06, DD-r²SCAN, HISS and r²SCAN"}, "the_hole's_capture_is": {"inverted": "HSE06, DD-r²SCAN, HISS and r²SCAN"}, "range_of_λ_among_the_hybrids_as_percent_of_its_mean": 22}, "atoms_in_HSE06": {"orbital_that_takes_the_carrier": "By Löwdin's projections at x = 0.5 and one k-point, which can make like atoms differ, it has 61% on O7 (mostly p), 11% on O15 (mostly p) and 6% on O13 (mostly p), and 4% on the half of the atoms that is furthest from the defect.", "bonds_and_near_distances_that_change_most_Å_from_-2_to_-3": ["Hf1–O7 2.207 → 2.041", "Hf2–O7 2.091 → 1.957", "Hf2–O14 2.162 → 2.272", "Hf2–O16 2.087 → 2.190", "Hf1–O17 2.089 → 2.169", "O7–Ca1 2.271 → 2.201"], "columns": "atom | place at x = 0, in Å from the defect's middle | move to x = 1, in Å | moments at x = 0 and 1, in μB | Bader charges likewise", "nearest_atoms": ["Ca1 | -0.24 1.44 1.32 | 0.05 0.05 -0.03 | 0.01 0.00 | 1.58 1.58", "Y1 | 0.24 -1.44 -1.32 | 0.01 0.00 -0.01 | 0.00 0.00 | 2.25 2.25", "O1 | 2.12 -0.41 -1.02 | -0.01 0.02 0.01 | 0.00 0.00 | -1.37 -1.37", "O2 | 1.46 -3.10 -2.06 | 0.00 -0.01 -0.01 | 0.00 0.00 | -1.37 -1.37", "O3 | 1.73 0.50 1.57 | -0.03 -0.08 0.05 | 0.02 0.00 | -1.35 -1.35", "O4 | -1.02 0.04 -0.20 | 0.01 0.01 -0.01 | 0.00 0.00 | -1.40 -1.41", "O5 | -0.46 0.07 -2.83 | 0.00 0.00 -0.01 | 0.00 0.00 | -1.42 -1.42", "O6 | 1.02 -2.14 0.69 | 0.02 -0.03 -0.03 | 0.00 0.00 | -1.37 -1.38", "O7 | 1.04 3.17 0.60 | -0.03 0.00 -0.07 | 0.77 0.00 | -0.84 -1.35", "O8 | -1.39 -0.12 2.55 | 0.01 0.01 -0.01 | 0.00 0.00 | -1.40 -1.40", "O9 | -1.40 -2.69 -0.28 | 0.01 0.01 0.00 | 0.00 0.00 | -1.42 -1.42", "O10 | 0.60 2.22 3.33 | 0.00 -0.01 0.02 | 0.01 0.00 | -1.35 -1.35", "O11 | -1.87 2.73 2.37 | 0.01 0.01 0.00 | 0.00 0.00 | -1.41 -1.41", "O12 | -0.93 -2.57 -3.02 | 0.01 0.02 0.00 | 0.00 0.00 | -1.42 -1.42", "Hf1 | 0.22 3.74 -1.37 | 0.04 -0.04 0.08 | 0.01 0.00 | 2.76 2.75", "O13 | 1.41 2.18 -1.96 | 0.02 0.00 -0.08 | 0.04 0.00 | -1.36 -1.37", "O14 | 3.87 5.18 2.48 | -0.02 -0.01 0.01 | 0.00 0.00 | -1.41 -1.42", "Hf2 | 2.85 4.19 0.86 | -0.15 -0.06 -0.02 | 0.00 0.00 | 2.74 2.74", "O15 | 1.51 5.54 1.57 | 0.04 0.12 -0.01 | 0.09 0.00 | -1.32 -1.37", "O16 | 4.34 5.27 -0.13 | -0.03 -0.02 0.00 | 0.00 0.00 | -1.41 -1.42", "O17 | -0.39 5.19 -2.74 | 0.01 -0.01 0.01 | 0.00 0.00 | -1.41 -1.42"]}, "curves_in_HSE06": {"columns": "x | Q in u½Å | the cell's energy in eV above its own minimum, of Ca_Hf–Y_Hf(-2) | of Ca_Hf–Y_Hf(-3). Brackets mark a point that the curve leaves out, as one charge's electrons are changing their state there or before it, and a dash one that wasn't obtained.", "points": ["-1.69 | -5.20 | 2.601 | 6.726", "-1.24 | -3.83 | 1.401 | 4.777", "-0.82 | -2.52 | 0.603 | 3.211", "-0.41 | -1.26 | 0.149 | 1.977", "0.00 | 0.00 | 0.000 | 1.026", "0.25 | 0.77 | 0.053 | 0.589", "0.50 | 1.54 | 0.204 | 0.267", "0.75 | 2.31 | 0.407 | 0.068", "1.00 | 3.08 | (0.536) | 0.000", "1.36 | 4.19 | (0.711) | 0.150", "1.71 | 5.28 | (1.162) | 0.615", "2.06 | 6.36 | (1.943) | 1.417", "2.41 | 7.44 | (3.121) | 2.621"]}, "host_crystal": {"primitive_cell_Å": ["5.1136 0.0000 -0.0068", "0.0000 5.1816 0.0000", "-0.8647 0.0000 5.2237"], "supercell_matrix": [[-1, 2, -1], [1, 2, 1], [2, -1, -1]], "nearest_image_Å": 12.4, "means_over_directions_in_r²SCAN": {"optical_permittivity": 4.55, "static_permittivity": 17.6, "mean_longitudinal_optical_phonon_meV": 83}, "masses_of_one_band_and_valley_in_HSE06": {"electron": {"density_of_states": 1.6, "harmonic_mean": 1.3}, "hole": {"density_of_states": 3.1, "harmonic_mean": 2.7}}}, "notes_on_the_results": {"notes_with_values_in_HSE06_unless_they_name_another_method": ["This Ca_Hf–Y_Hf(-2) lies 0.19 eV above the lowest that was found at that charge, and so is metastable. The level between the two charges' lowest states is at 1.25 eV from the valence band's edge.", "Ca_Hf–Y_Hf(-2) is never the lowest charge (a negative U), by at least 0.42 eV: -1 and -3 are equal at 1.68 eV from the valence band's edge.", "In the search for starts this pair at -2 and -3 lay above its separated parts at every Fermi level, so there it isn't bound, and would last only while they can't move.", "In HISS the carrier changes its orbital on the defect between the minima. The curves keep to one orbital, so barriers beyond that change are less sure."]}, "run_times": ["HSE06 relaxation and search for lower electronic states in our DFT code, 4 runs (144 atoms): 30 to 57 s each on one H100.", "HSE06 in our DFT code: both charges' relaxations, the points of both curves, and the searches for lower electronic states (144 atoms): 325 s on one H100.", "HSE06 relaxation of the perfect supercell, and band edges in the primitive cell, in our DFT code (144 atoms): 19 s on one H200.", "HSE06 electron–phonon couplings with the band edges in our DFT code (144 atoms): 179 s on one H100.", "DD-r²SCAN in our DFT code: both charges' relaxations, the points of both curves, and the searches for lower electronic states (144 atoms): 353 s on one H100.", "DD-r²SCAN relaxation of the perfect supercell, and band edges in the primitive cell, in our DFT code (144 atoms): 17 s on one H200.", "HISS in our DFT code: both charges' relaxations, the points of both curves, and the searches for lower electronic states (144 atoms): 335 s on one H100.", "HISS relaxation of the perfect supercell, and band edges in the primitive cell, in our DFT code (144 atoms): 49 s on one H200.", "r²SCAN in our DFT code: both charges' relaxations, the points of both curves, and the searches for lower electronic states (144 atoms): 1,355 s on 32 vCPUs (Intel Xeon 6975P-C).", "r²SCAN relaxation of the perfect supercell, and band edges in the primitive cell, in our DFT code (144 atoms): 20 s on 32 vCPUs (AMD EPYC)."]}